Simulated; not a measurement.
{"material": "amorphous Si₇₅P₁₈Al₇ oxide", "family": "silicate glasses and oxynitrides", "design": {"base": "Si", "second": "P", "second_percent": 18, "third": "Al", "third_percent": 7, "fourth": null, "fourth_percent": 0, "nitrogen": 0}, "nominal_atomic_percent": {"Al": 2.29, "O": 67.27, "P": 5.89, "Si": 24.55}, "method": "One cell of this glass, which learned potentials quenched from the melt and DFT then relaxed. One cell's values scatter about the glass's. Springs kept the hot anions from pairing. So fast a quench leaves more disorder than a real glass has, and the composition may really crystallise or unmix. VASP then calculated the cells in r²SCAN+rVV10 at one k-point, without spin. A cell counts as relaxed if no force is over 0.15 eV/Å. A learned potential proposes how the ions follow a strain or a field, and directions in which it slides are pinned. That can leave one cell's modulus a fifth too high. The moduli are Voigt's averages, an upper bound. Neighbours are counted within 1.32 times the cation's usual distance to its three nearest anions, and their means are over the cations. The mean bond length averages each kind of bond's median. The formation energy is from the elements' crystals and molecules, whose runs had their own cutoff and k-meshes, with no correction. The electrons' responses are plain r²SCAN's. The spectrum is of independent electrons on a finer mesh, with the empty bands raised by HSE06's shift. Tauc's line is fitted where α is 30,000 to 200,000 per cm, and no gap is given where it ends well below the cells' lowest transitions. The index is at 633 nm, from ε∞ in a finite field, with that spectrum's dispersion.", "check_against_measurements": {"summary": "Against measurements on dense films and bulk glasses of oxides and oxynitrides, this method's mean error, and its root-mean-square error in a change, were: density 1% low and 5% (45 cases); Young's modulus 18% low and 21% (29 cases); index 1% high and 3% (34 cases); dielectric constant κ 3% low and 37% (76 cases); Tauc gap 13% low and 23% (31 cases, and 1 with no value). Over amorphous materials of all sorts, they were 1% high and 2% for 50 bond lengths, and 1% high and 13% for 53 coordination numbers. No formation energy or thermal conductivity was compared.", "properties": {"density": {"bar": "met", "least_change_taken_as_resolved": "12%"}, "Young's modulus": {"bar": "missed, with an error in a change of 21% (23% among films), against a bar of 11% and 64% for predicting no change", "least_change_taken_as_resolved": "26%"}, "refractive index": {"bar": "missed, with an error in a change of 4.1% among films, against a bar of 3.5% and 19% for predicting no change", "least_change_taken_as_resolved": "7%"}, "dielectric constant κ": {"bar": "missed, with an error in a change of 37% (45% among films), against a bar of 15% and 90% for predicting no change", "least_change_taken_as_resolved": "57%"}, "Tauc gap": {"bar": "missed, with an error in a change of 23%, against a bar of 9% and 39% for predicting no change", "least_change_taken_as_resolved": "26%"}, "mean bond length": {"bar": "missed, with an error in a change of 2.7% among films, against a bar of 2% and 22% for predicting no change", "least_change_taken_as_resolved": "4%"}, "mean coordination number": {"bar": "missed, with an error in a change of 13% (15% among films), against a bar of 10% and 69% for predicting no change", "least_change_taken_as_resolved": "17%"}}}, "atoms_in_the_cell": {"Al": 2, "O": 66, "P": 6, "Si": 24}, "density_g_per_cm3": 2.174, "youngs_modulus_gpa": 54.894, "mean_coordination": 4.0, "mean_bond_length_angstrom": 1.612, "formation_energy_ev_per_atom": -2.797, "bulk_modulus_gpa": 25.097, "shear_modulus_gpa": 24.173, "failures": [], "structure_from_the_learned_potential": {"cubic_cell_side_angstrom": 11.459, "positions_angstrom": {"Al": [[0.039, 11.408, 0.103], [0.702, 3.945, 2.95]], "O": [[7.048, 3.766, 10.873], [10.295, 0.103, 10.374], [1.649, 10.94, 11.001], [1.798, 1.29, 8.975], [6.506, 4.023, 2.06], [5.566, 5.926, 11.063], [8.583, 2.775, 1.216], [8.996, 0.087, 8.106], [5.928, 1.865, 0.74], [5.86, 2.668, 8.773], [9.934, 5.102, 7.452], [4.993, 8.063, 0.695], [10.733, 3.761, 0.056], [2.965, 5.67, 5.96], [3.976, 5.914, 1.499], [1.118, 5.051, 8.196], [3.387, 11.182, 5.88], [1.322, 1.25, 6.479], [6.38, 10.319, 7.358], [10.812, 1.994, 7.976], [7.557, 2.814, 4.223], [3.901, 2.002, 6.916], [5.092, 2.592, 3.763], [9.406, 9.7, 3.418], [8.575, 2.111, 6.488], [1.505, 3.91, 1.447], [3.495, 1.94, 1.857], [4.306, 3.835, 0.174], [10.501, 3.707, 2.714], [3.097, 5.79, 10.6], [7.498, 4.828, 8.615], [0.463, 8.829, 2.916], [9.463, 7.004, 10.598], [8.921, 0.514, 4.347], [2.742, 1.842, 4.448], [3.15, 8.162, 6.555], [2.839, 9.425, 4.042], [3.639, 1.397, 10.806], [1.284, 4.448, 4.427], [7.362, 7.24, 0.77], [6.394, 8.139, 10.02], [9.814, 8.063, 1.508], [9.158, 5.459, 1.272], [0.357, 6.322, 6.072], [0.089, 10.931, 8.181], [3.302, 6.317, 8.318], [7.583, 5.661, 6.208], [10.412, 10.36, 5.66], [7.9, 9.892, 5.316], [3.581, 3.869, 8.664], [2.806, 8.078, 1.851], [10.84, 10.622, 1.447], [9.705, 9.269, 9.275], [4.925, 7.548, 3.22], [11.111, 7.172, 8.545], [8.482, 2.467, 9.098], [0.966, 1.742, 0.007], [5.457, 4.037, 6.676], [5.143, 6.608, 6.542], [6.614, 0.578, 5.461], [4.313, 0.016, 3.433], [8.533, 7.19, 8.14], [5.95, 5.023, 4.374], [5.464, 9.825, 5.016], [1.658, 3.936, 10.243], [1.817, 6.926, 3.949]], "P": [[4.185, 5.344, 0.06], [4.225, 7.464, 1.956], [6.168, 7.437, 11.257], [9.277, 10.481, 4.761], [6.55, 10.502, 5.935], [3.601, 6.815, 6.887]], "Si": [[10.521, 9.314, 2.28], [3.925, 1.577, 3.376], [9.01, 6.95, 0.668], [4.67, 3.136, 7.755], [3.979, 10.388, 4.621], [7.044, 3.073, 0.853], [11.368, 5.898, 7.575], [1.942, 8.363, 3.272], [10.129, 10.779, 8.983], [9.731, 3.932, 1.325], [6.013, 5.363, 5.96], [9.222, 1.673, 7.912], [0.618, 0.971, 7.895], [7.205, 3.409, 9.305], [0.857, 3.428, 0.038], [8.411, 5.681, 7.59], [2.474, 4.965, 9.117], [9.696, 7.693, 9.14], [2.12, 0.919, 10.496], [2.839, 1.234, 5.979], [7.912, 1.543, 5.142], [6.288, 3.644, 3.626], [1.579, 5.854, 5.127], [4.356, 2.2, 0.528]]}}, "structure_relaxed_by_dft": {"cubic_cell_side_angstrom": 11.459, "positions_angstrom": {"Al": [[0.058, 11.416, 0.105], [0.714, 3.918, 2.954]], "O": [[7.048, 3.785, 10.873], [10.314, 0.124, 10.376], [1.658, 10.924, 10.999], [1.786, 1.294, 8.978], [6.515, 4.037, 2.052], [5.548, 5.926, 11.066], [8.585, 2.766, 1.21], [8.989, 0.111, 8.119], [5.936, 1.868, 0.737], [5.873, 2.675, 8.766], [9.921, 5.11, 7.457], [5.006, 8.045, 0.726], [10.739, 3.741, 0.045], [2.963, 5.652, 5.975], [3.964, 5.906, 1.497], [1.11, 5.059, 8.217], [3.384, 11.193, 5.871], [1.325, 1.261, 6.476], [6.386, 10.311, 7.349], [10.814, 2.01, 7.959], [7.551, 2.819, 4.218], [3.907, 2.009, 6.905], [5.09, 2.599, 3.742], [9.405, 9.721, 3.415], [8.557, 2.135, 6.496], [1.509, 3.9, 1.448], [3.491, 1.932, 1.843], [4.313, 3.834, 0.178], [10.515, 3.683, 2.708], [3.087, 5.78, 10.607], [7.485, 4.853, 8.614], [0.456, 8.81, 2.923], [9.451, 7.01, 10.595], [8.929, 0.521, 4.368], [2.739, 1.849, 4.438], [3.138, 8.142, 6.545], [2.838, 9.422, 4.039], [3.646, 1.404, 10.788], [1.296, 4.432, 4.426], [7.356, 7.207, 0.777], [6.397, 8.13, 10.039], [9.801, 8.063, 1.513], [9.179, 5.45, 1.262], [0.357, 6.307, 6.075], [0.075, 10.94, 8.165], [3.304, 6.316, 8.321], [7.578, 5.675, 6.2], [10.396, 10.338, 5.666], [7.886, 9.903, 5.292], [3.597, 3.872, 8.666], [2.81, 8.065, 1.862], [10.855, 10.619, 1.447], [9.708, 9.284, 9.286], [4.91, 7.514, 3.241], [11.1, 7.181, 8.541], [8.502, 2.506, 9.106], [0.979, 1.723, 0.018], [5.466, 4.031, 6.662], [5.134, 6.599, 6.556], [6.612, 0.581, 5.462], [4.31, 0.019, 3.425], [8.526, 7.213, 8.132], [5.937, 5.032, 4.365], [5.463, 9.835, 5.013], [1.672, 3.913, 10.245], [1.827, 6.914, 3.959]], "P": [[4.177, 5.333, 0.063], [4.223, 7.443, 1.973], [6.165, 7.424, 11.269], [9.271, 10.481, 4.762], [6.545, 10.507, 5.93], [3.597, 6.802, 6.89]], "Si": [[10.518, 9.313, 2.28], [3.922, 1.582, 3.364], [9.006, 6.942, 0.669], [4.679, 3.137, 7.75], [3.975, 10.391, 4.615], [7.047, 3.078, 0.847], [11.361, 5.899, 7.582], [1.938, 8.352, 3.281], [10.124, 10.795, 8.99], [9.74, 3.918, 1.318], [6.009, 5.367, 5.951], [9.22, 1.698, 7.916], [0.617, 0.981, 7.888], [7.21, 3.43, 9.304], [0.864, 3.407, 0.035], [8.401, 5.701, 7.587], [2.477, 4.956, 9.123], [9.687, 7.709, 9.14], [2.135, 0.9, 10.487], [2.84, 1.248, 5.971], [7.908, 1.555, 5.147], [6.285, 3.655, 3.616], [1.58, 5.839, 5.133], [4.363, 2.193, 0.518]]}}, "run_times": ["melt and quench on the learned potential PET-MAD-S 1.6 (with VASP's single points, to correct its pressure), 6 runs (97 to 101 atoms): 5,665 to 7,804 s each on 4 vCPUs (AMD EPYC).", "r²SCAN+rVV10 relaxation in VASP, 6 runs (97 to 101 atoms): 275 to 1,672 s each on 16 vCPUs (AMD EPYC, Intel Xeon).", "r²SCAN response to a field in VASP, 4 runs (97 to 101 atoms): 1,272 to 2,409 s each on 16 vCPUs (AMD EPYC).", "r²SCAN response to a field in VASP (again, by damped steps, as the Born charges had missed their sum rule), 2 runs (98 to 101 atoms): 1,337 to 2,002 s each on 16 vCPUs (Intel Xeon).", "r²SCAN+rVV10 force constants in VASP, 4 runs (97 to 101 atoms): 390 to 975 s each on 16 vCPUs (AMD EPYC, Intel Xeon).", "r²SCAN+rVV10 elastic constants in VASP, 6 runs (97 to 101 atoms): 513 to 1,623 s each on 16 vCPUs (AMD EPYC, Intel Xeon).", "HSE06 levels in VASP, 4 runs (97 to 101 atoms): 137 to 202 s each on 16 vCPUs (AMD EPYC, Intel Xeon).", "r²SCAN optical spectrum in VASP, 4 runs (97 to 101 atoms): 566 to 917 s each on 16 vCPUs (AMD EPYC)."]}